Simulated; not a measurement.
{"formula": "MgGa2GeO6", "space_group": "C2/c", "property": "effective masses", "method": {"name": "r²SCAN without spin–orbit coupling or phonons, as the bare bands' conductivity masses, averaged over each edge's carriers at 300 K", "program": "The DFT code and BoltzTraP2 26.3.1", "known_error": "We have no test on bands as narrow as its holes', whose masses depend strongly on the functional, and whose real carriers often hop as small polarons, while in our tests the electrons' masses of 12 semiconductors were 8% off HSE06's."}, "notes": ["A carrier's mass is the harmonic mean over directions.", "The distance to the next band is the least at one k-point, among the states within 0.1 eV of the edge.", "Values are capped at 50 mₑ. A heavier mass is only rough, and the interpolation's noise can make it far too light.", "The remaining notes are on the crystal's structure and ground state.", "The gap in r²SCAN is typically 20 to 30% too narrow, by our tests."], "values": {"electron_mass_mₑ": 0.36, "electron_masses_by_direction_mₑ": {"at 7° from the normal to the ab plane": 0.34, "along b": 0.35, "at 7° from a": 0.38}, "electron_density_of_states_mass_mₑ": 0.35, "effective_density_of_conduction_states_at_300_K_per_cm3": 5.2e+18, "conduction_bottom_at": "Γ", "distance_to_the_next_conduction_band_eV": 2.48, "hole_mass_mₑ": 9.0, "hole_masses_by_direction_mₑ": {"at 23° from the normal to the ab plane": 5.1, "along [10−1]": 8.0, "along b": "over 50"}, "hole_density_of_states_mass_mₑ": 11, "effective_density_of_valence_states_at_300_K_per_cm3": 9e+20, "valence_top_at": "Γ", "distance_to_the_next_valence_band_eV": 0.06}, "structure": {"cell": {"a": 9.076, "b": 10.339, "c": 5.5, "beta": 114.21}, "sites": [["Mg", "4e", 0, 0.0986, 0.25], ["Ga", "8f", 0.1383, 0.4182, 0.1787], ["Ge", "4e", 0, 0.8155, 0.25], ["O", "8f", 0.1076, 0.2434, 0.0726], ["O", "8f", 0.1174, 0.4293, 0.4961], ["O", "8f", 0.1234, 0.0747, 0.6673]], "relaxed_in": "r²SCAN", "starting_structure": "a calculated one from the Alexandria database"}, "ground_state": {"method": "r²SCAN", "program": "dft", "energy_above_hull_meV_per_atom": 126, "magnetic_order": "none"}, "notes_on_the_results": {"notes": ["Holes, whose edge lies at Γ: 5.07 mₑ at 23° from the normal to the ab plane, 7.99 along [10−1] and 95 along b, with a harmonic mean of 9.02. Their density-of-states mass, with all bands and valleys, is 10.9 mₑ. At the edge's own wavevector, the next band lies 0.35 eV lower. Among the states within 0.1 eV of the edge, that vertical distance falls to about 0.06 eV."]}, "run_times": {"this_property": ["r²SCAN single point with band energies, 6 runs (20 atoms, 45 k-points): from 4 s (bands at 73 k-points) to 17 s (bands at 320 k-points) on 16 vCPUs (AMD EPYC), summing to 73 s.", "r²SCAN single point with band energies (20 atoms, 45 k-points, bands at 1 k-point): 12 s on 4 vCPUs (AMD EPYC).", "BoltzTraP2, band interpolation and Boltzmann transport (20 atoms, 5 bands, 564 irreducible k-points): 27 s on 4 vCPUs (AMD EPYC).", "Together these used 22 vCPU-minutes."]}}